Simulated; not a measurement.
{"subject": "Diffusion of Sn in place of Si, with one Si vacancy, along the (114)[1-10] symmetric tilt boundary of MoSi2 (C11b)", "series": ["Vacancies, alone or with a guest, diffusing along the (114)[1-10] symmetric tilt boundary of MoSi2 (C11b), in which the moving element changes", "Diffusion of Sn in place of Si, with one Si vacancy, along grain boundaries of MoSi2 (C11b), in which the boundary changes"], "method": "Plane-wave PAW r²SCAN, at a cutoff of 450 eV, with no spin–orbit coupling, zero-point energy, tunnelling or entropy. The periodic cell has 144 sites and one defect, 9.1 Å from its images. Its size is fixed, as are the atoms at its second boundary, 12.0 Å away. The perfect crystal's cell has 81 sites, and meshes that are about as dense. The perfect crystal's lowest form was also relaxed in r²SCAN in a cell of 432 sites. That changes its lowest energy by -0.55 eV in r²SCAN, -0.45 eV in PBEsol and -0.45 eV in RPBE, and the segregation energies count from there. The perfect crystal's barriers are still the smaller cell's. A learned potential proposed the defect's forms and the hops between them, some of several atoms at once, within about 4.5 Å of the boundary. An optimiser of ours then relaxed on r²SCAN's forces the forms that might be lowest, and the forms and saddles of the lowest routes, aiming at 0.03 eV/Å, on 4 k-points and with a Gaussian smearing of 0.25 eV. Those runs had no spin. It passed by those of the host's hops that the potential, corrected by the case's DFT results, put about 0.3 eV or more under their route's top. Hops in which atoms pass from site to site in a ring round the cell, or that take an antisite about half its width from the rest of the defect, were left out. Each relaxed hop was traced from end to end, in steps that move no atom by more than about 1 Å, so a short one may have no points but its ends and its top. No frequencies were calculated. Each energy is a single point on 29 k-points, with a search for lower electronic states, extrapolated from a smearing of 0.15 eV. There the program solves a few k-points and interpolates to the rest, and the search's trials take a coarser mesh. The other methods are such single points on r²SCAN's deciding structures, on 29 k-points, scaled to their own volume of MoSi2: PBEsol (300 eV, lengths × 0.9978) and RPBE (300 eV, lengths × 1.0101). Lengths, charges and moments are r²SCAN's. A route is a chain of hops that carries Sn on without end, at least partly along the named direction, and its migration barrier is its highest point over that defect's lowest form. A guest and its vacancy or extra atom travel together, within about half the cell's width, so routes on which they part are left out. Of the host's atoms only Si was sent from site to site, so forms and routes with antisites weren't sought, though any that turned up count. They could raise or lower the barrier. Each migration barrier counts from the lowest state in its own cell, so where the boundary binds the mover it can have a higher one than the crystal and still carry more.", "known_errors": "In random cases without a gap, a second search, twice as hard and on another potential, changed the easiest direction's value by 0.03 eV on average (2% of the mean value), and by over 0.1 eV in 4 of 32, and the other direction's by 0.02 eV on average (1% of the mean value), and by over 0.1 eV in 3 of 32. In tests, mostly of metals' grain boundaries, a new search in a cell of about twice the area changed the easiest direction's value by 0.15 eV on average (8% of the mean value), and by over 0.1 eV in 7 of 12, and the other direction's by 0.13 eV on average (6% of the mean value), and by over 0.1 eV in 3 of 11. One ordered boundary or interface at 0 K isn't a real one, which is more disordered and has many routes. In MoSi2 and WSi2 a defect's energy can converge slowly with the cell's size. So a weak binding's sign may differ at a lower coverage. ", "lab_check": "Too few measurements could be compared to pass or fail our migration barriers in conducting compounds. The mean error of r²SCAN was 1.56 eV for 3 loosely measured activation energies of guests in films of TiN (205% of their size, with all of ours too high). Such measurements disagree widely, and a film may have open gaps between its grains.", "clean_boundary": {"method": "r²SCAN", "crystal": "C11b", "disorientation_deg": 81.73, "energy_J_m2": 1.927, "excess_volume_A": 0.18, "work_of_separation_J_m2": 3.55, "roomiest_hole_radius_A": 2.0, "roomiest_hole_radius_in_the_bulk_A": 1.73, "repeat_in_coincidence_cells": 1, "found_by": "A search of 1,201 trials on interatomic potentials, ranked by the learned PET-MAD, varied the grains' slide, the boundary's number of atoms and its repeat, at the crystal's composition. r²SCAN relaxed the lowest candidates, and this is the lowest of those that ended soundly, or the simplest that ties with it."}, "in_the_perfect_crystal": [{"defect": "Sn in place of Si, with one Si vacancy", "searched": {"PET-MAD": {"starts": 42, "forms": 11, "paths": 16}, "r²SCAN": {"forms": 3, "paths": 2}}, "forms": [{"form": "A", "Sn": {"neighbours_A": {"Mo": [2.63, 2.63, 2.75, 2.75, 2.9], "Si": [2.65, 2.65, 2.75, 2.81, 2.99, 2.99, 3.35, 3.35]}, "next_atom_beyond_those_A": 3.98, "Voronoi_volume_A3": 16.2, "from_the_nearest_Si_site_A": 0.27, "Bader_charge_e": 0.28}, "emptiest_Si_site_before_it_was_emptied": {"neighbours_A": {"Si": [2.58, 2.63, 2.63, 2.63, 2.63, 3.2, 3.2, 3.2, 3.2], "Mo": [2.6, 2.6, 2.6, 2.6, 2.62]}, "next_atom_beyond_those_A": 4.11, "Voronoi_volume_A3": 13.4}, "nearest_atom_to_that_site_now_A": 2.36, "Sn_to_that_A": 2.36, "over_the_lowest_form_eV": {"r²SCAN": 0.0}}, {"form": "B", "Sn": {"neighbours_A": {"Si": [2.66, 2.66, 2.67, 2.72, 2.72, 3.2, 3.2, 3.32], "Mo": [2.67, 2.68, 2.68, 2.73, 2.73]}, "next_atom_beyond_those_A": 4.02, "Voronoi_volume_A3": 14.7, "from_the_nearest_Si_site_A": 0.08, "Bader_charge_e": 0.17}, "emptiest_Si_site_before_it_was_emptied": {"neighbours_A": {"Si": [2.58, 2.63, 2.63, 2.63, 2.63, 3.2, 3.2, 3.2, 3.2], "Mo": [2.6, 2.6, 2.6, 2.6, 2.62]}, "next_atom_beyond_those_A": 4.11, "Voronoi_volume_A3": 13.4}, "nearest_atom_to_that_site_now_A": 2.47, "Sn_to_that_A": 3.14, "over_the_lowest_form_eV": {"r²SCAN": 0.52}}], "main_hops": [{"hop": 1, "between_forms": ["A", "A"], "atoms_that_move_A": [["Sn", 2.1]], "Sn_at_the_top": {"neighbours_A": {"Mo": [2.49, 2.49], "Si": [2.69, 2.69, 2.7, 2.7]}, "next_atom_beyond_those_A": 3.23, "Voronoi_volume_A3": 17.7, "Bader_charge_e": 0.3}, "top_over_its_two_ends_eV": {"r²SCAN": [0.55, 0.55]}, "top_over_the_lowest_form_eV": {"r²SCAN": 0.55}}, {"hop": 2, "between_forms": ["A", "B"], "atoms_that_move_A": [["Si", 2.44]], "Si_at_the_top": {"neighbours_A": {"Si": [2.37, 2.48], "Mo": [2.38, 2.46, 2.69], "Sn": [2.76]}, "next_atom_beyond_those_A": 2.99, "Voronoi_volume_A3": 16.4, "Bader_charge_e": -0.02}, "top_over_its_two_ends_eV": {"r²SCAN": [0.85, 0.33]}, "top_over_the_lowest_form_eV": {"r²SCAN": 0.85}}], "lowest_route_in_any_direction": {"hops_in_a_repeat": 10, "repeat_A": 4.53, "highest_hop": 2, "migration_barrier_eV": {"r²SCAN": 0.85, "PBEsol": 0.86, "RPBE": 0.8}}}], "at_the_boundary": [{"defect": "Sn in place of Si, with one Si vacancy", "searched": {"PET-MAD": {"starts": 292, "forms": 263, "paths": 305}, "r²SCAN": {"forms": 21, "paths": 13, "further_tops_looked_at": 5}}, "forms": [{"form": "A", "Sn": {"height_A": 0.48, "neighbours_A": {"Mo": [2.74, 2.8, 2.82, 2.94, 3.09, 3.13, 3.21], "Si": [2.8, 2.89, 3.02, 3.06, 3.22, 3.26, 3.45, 3.5, 3.57]}, "next_atom_beyond_those_A": 4.02, "Voronoi_volume_A3": 18.4, "from_the_nearest_Si_site_A": 0.7, "Bader_charge_e": 0.19}, "emptiest_Si_site_before_it_was_emptied": {"height_A": 0.24, "neighbours_A": {"Si": [2.28, 2.34, 2.5, 2.51, 2.7], "Mo": [2.46, 2.52, 2.66]}, "next_atom_beyond_those_A": 2.99, "Voronoi_volume_A3": 13.2}, "nearest_atom_to_that_site_now_A": 1.68, "Sn_to_that_A": 1.68, "over_the_lowest_form_eV": {"r²SCAN": 0.0}}, {"form": "B", "Sn": {"height_A": 0.49, "neighbours_A": {"Mo": [2.74, 2.8, 2.82, 2.94, 3.09, 3.16, 3.19], "Si": [2.83, 2.85, 3.02, 3.05, 3.21, 3.29, 3.42, 3.47, 3.6]}, "next_atom_beyond_those_A": 4.01, "Voronoi_volume_A3": 18.4, "from_the_nearest_Si_site_A": 0.63, "Bader_charge_e": 0.19}, "emptiest_Si_site_before_it_was_emptied": {"height_A": 0.24, "neighbours_A": {"Si": [2.28, 2.34, 2.5, 2.51, 2.7], "Mo": [2.46, 2.52, 2.66]}, "next_atom_beyond_those_A": 2.99, "Voronoi_volume_A3": 13.2}, "nearest_atom_to_that_site_now_A": 1.61, "Sn_to_that_A": 1.78, "host_atoms_well_off_their_sites": 4, "over_the_lowest_form_eV": {"r²SCAN": 0.1}}, {"form": "C", "Sn": {"height_A": 2.25, "neighbours_A": {"Si": [2.63, 2.67, 2.78, 2.79, 2.97, 3.16, 3.36, 3.36], "Mo": [2.65, 2.67, 2.75, 2.76, 2.9]}, "next_atom_beyond_those_A": 3.7, "Voronoi_volume_A3": 16.2, "from_the_nearest_Si_site_A": 0.31, "Bader_charge_e": 0.27}, "emptiest_Si_site_before_it_was_emptied": {"height_A": 0.24, "neighbours_A": {"Si": [2.28, 2.34, 2.5, 2.51, 2.7], "Mo": [2.46, 2.52, 2.66]}, "next_atom_beyond_those_A": 2.99, "Voronoi_volume_A3": 13.2}, "nearest_atom_to_that_site_now_A": 1.98, "Sn_to_that_A": 2.21, "over_the_lowest_form_eV": {"r²SCAN": 1.36}}, {"form": "D", "Sn": {"height_A": 2.33, "neighbours_A": {"Mo": [2.69, 2.7, 2.73, 2.82, 2.88], "Si": [2.71, 2.77, 2.81, 2.93, 3.1, 3.1, 3.11, 3.13, 3.39]}, "next_atom_beyond_those_A": 4.03, "Voronoi_volume_A3": 16.4, "from_the_nearest_Si_site_A": 0.31, "Bader_charge_e": 0.28}, "emptiest_Si_site_before_it_was_emptied": {"height_A": 1.65, "neighbours_A": {"Si": [2.39, 2.54, 2.59, 2.62, 2.7, 2.82, 3.11, 3.15], "Mo": [2.54, 2.55, 2.55, 2.77]}, "next_atom_beyond_those_A": 3.59, "Voronoi_volume_A3": 13.4}, "nearest_atom_to_that_site_now_A": 1.36, "Sn_to_that_A": 2.34, "host_atoms_well_off_their_sites": 2, "over_the_lowest_form_eV": {"r²SCAN": 2.12}}, {"form": "E", "Sn": {"height_A": 1.58, "neighbours_A": {"Si": [2.49, 2.67, 2.75, 2.75, 2.81, 3.06], "Mo": [2.67, 2.73, 2.77, 2.84]}, "next_atom_beyond_those_A": 3.37, "Voronoi_volume_A3": 16.1, "from_the_nearest_Si_site_A": 0.25, "Bader_charge_e": 0.08}, "emptiest_Si_site_before_it_was_emptied": {"height_A": 2.56, "neighbours_A": {"Si": [2.51, 2.57, 2.59, 2.62, 2.63], "Mo": [2.57, 2.58, 2.62, 2.62, 2.67]}, "next_atom_beyond_those_A": 3.16, "Voronoi_volume_A3": 13.2}, "nearest_atom_to_that_site_now_A": 1.79, "Sn_to_that_A": 2.43, "host_atoms_well_off_their_sites": 1, "over_the_lowest_form_eV": {"r²SCAN": 2.52}}, {"form": "F", "Sn": {"height_A": 0.08, "neighbours_A": {"Si": [2.41, 2.51, 2.55, 2.74], "Mo": [2.71, 2.74, 2.87, 2.98]}, "next_atom_beyond_those_A": 3.34, "Voronoi_volume_A3": 16.4, "from_the_nearest_Si_site_A": 0.44, "Bader_charge_e": 0.07}, "emptiest_Si_site_before_it_was_emptied": {"height_A": 1.65, "neighbours_A": {"Si": [2.39, 2.54, 2.59, 2.62, 2.7, 2.82, 3.11, 3.15], "Mo": [2.54, 2.55, 2.55, 2.77]}, "next_atom_beyond_those_A": 3.59, "Voronoi_volume_A3": 13.4}, "nearest_atom_to_that_site_now_A": 1.66, "Sn_to_that_A": 2.48, "host_atoms_well_off_their_sites": 1, "over_the_lowest_form_eV": {"r²SCAN": 2.77}}, {"form": "G", "Sn": {"height_A": 2.55, "neighbours_A": {"Si": [2.64, 2.65, 2.76, 2.8, 2.99, 3.02], "Mo": [2.64, 2.7, 2.76, 2.78, 2.93]}, "next_atom_beyond_those_A": 3.35, "Voronoi_volume_A3": 16.6, "from_the_nearest_Si_site_A": 0.32, "Bader_charge_e": 0.27}, "emptiest_Si_site_before_it_was_emptied": {"height_A": 3.01, "neighbours_A": {"Mo": [2.57, 2.6, 2.61, 2.63, 2.68], "Si": [2.57, 2.63, 2.63, 2.63, 2.64, 3.11, 3.15, 3.18, 3.2]}, "next_atom_beyond_those_A": 4.08, "Voronoi_volume_A3": 13.4}, "nearest_atom_to_that_site_now_A": 2.27, "Sn_to_that_A": 2.32, "over_the_lowest_form_eV": {"r²SCAN": 3.36}}, {"form": "H", "Sn": {"height_A": 2.47, "neighbours_A": {"Si": [2.64, 2.69, 2.71, 2.72, 2.73, 3.12, 3.28, 3.39], "Mo": [2.68, 2.72, 2.73, 2.73, 2.76]}, "next_atom_beyond_those_A": 4.02, "Voronoi_volume_A3": 15.0, "from_the_nearest_Si_site_A": 0.11, "Bader_charge_e": 0.15}, "emptiest_Si_site_before_it_was_emptied": {"height_A": 4.05, "neighbours_A": {"Si": [2.54, 2.58, 2.59, 2.63, 2.64, 3.18, 3.18, 3.19, 3.24], "Mo": [2.56, 2.6, 2.6, 2.61, 2.63]}, "next_atom_beyond_those_A": 4.1, "Voronoi_volume_A3": 13.2}, "nearest_atom_to_that_site_now_A": 2.21, "Sn_to_that_A": 3.18, "over_the_lowest_form_eV": {"r²SCAN": 3.79}}], "main_hops": [{"hop": 1, "between_forms": ["D", "E"], "atoms_that_move_A": [["Sn", 2.15], ["Si", 1.93], ["Si", 1.4]], "Sn_at_the_top": {"height_A": 1.99, "neighbours_A": {"Mo": [2.56, 2.67, 2.89], "Si": [2.59, 2.59, 2.64, 2.75, 2.94, 3.21]}, "next_atom_beyond_those_A": 3.32, "Voronoi_volume_A3": 17.5, "Bader_charge_e": 0.23}, "top_over_its_two_ends_eV": {"r²SCAN": [1.07, 0.67]}, "top_over_the_lowest_form_eV": {"r²SCAN": 3.19}}, {"hop": 2, "between_forms": ["C", "F"], "atoms_that_move_A": [["Si", 2.62], ["Sn", 2.45], ["Si", 1.14]], "Sn_at_the_top": {"height_A": 0.3, "neighbours_A": {"Si": [2.46, 2.51, 2.62, 2.64, 2.96], "Mo": [2.62, 2.68, 2.76]}, "next_atom_beyond_those_A": 3.13, "Voronoi_volume_A3": 16.0, "Bader_charge_e": 0.08}, "top_over_its_two_ends_eV": {"r²SCAN": [2.4, 0.98]}, "top_over_the_lowest_form_eV": {"r²SCAN": 3.75}}, {"hop": 3, "between_forms": ["one that isn't listed", "one that isn't listed"], "atoms_that_move_A": [["Si", 2.28], ["Si", 1.94]], "Si_at_the_top": {"height_A": 1.51, "neighbours_A": {"Si": [2.26], "Mo": [2.37, 2.45, 2.47, 2.49]}, "next_atom_beyond_those_A": 3.05, "Voronoi_volume_A3": 15.7, "Bader_charge_e": 0.04}, "top_over_the_lowest_form_eV": {"r²SCAN": 3.99}}, {"hop": 4, "between_forms": ["G", "H"], "atoms_that_move_A": [["Si", 2.43]], "Si_at_the_top": {"height_A": 3.54, "neighbours_A": {"Si": [2.37, 2.48, 2.86, 2.97], "Mo": [2.39, 2.47, 2.63], "Sn": [2.79]}, "next_atom_beyond_those_A": 3.14, "Voronoi_volume_A3": 16.0, "Bader_charge_e": -0.02}, "top_over_its_two_ends_eV": {"r²SCAN": [0.68, 0.25]}, "top_over_the_lowest_form_eV": {"r²SCAN": 4.04}}], "lowest_route_along_[1-10]": {"hops_in_a_repeat": 7, "repeat_A": {"[1-10]": 4.53, "[22-1]": 0.0}, "highest_hop": 1, "migration_barrier_eV": {"r²SCAN": 3.19, "PBEsol": 3.3, "RPBE": 3.07}}, "lowest_route_along_[22-1]": {"hops_in_a_repeat": 18, "repeat_A": {"[1-10]": 2.26, "[22-1]": 5.98}, "highest_hop": 4, "migration_barrier_eV": {"r²SCAN": 4.04, "PBEsol": 4.16, "RPBE": 3.88}}}], "result": {"in the perfect crystal": {"migration_barrier_eV": {"r²SCAN": 0.85, "PBEsol": 0.86, "RPBE": 0.8}}, "along [1-10]": {"migration_barrier_eV": {"r²SCAN": 3.19, "PBEsol": 3.3, "RPBE": 3.07}}, "along [22-1]": {"migration_barrier_eV": {"r²SCAN": 4.04, "PBEsol": 4.16, "RPBE": 3.88}}, "segregation_energy_eV_negative_if_bound": {"r²SCAN": -3.36, "PBEsol": -3.5, "RPBE": -3.23}, "easiest_top_over_the_lowest_state_in_the_perfect_crystal_eV": {"r²SCAN": -0.17, "PBEsol": -0.2, "RPBE": -0.16}, "easiest_direction_less_the_perfect_crystal_eV": {"r²SCAN": 2.34, "PBEsol": 2.43, "RPBE": 2.27}, "agreement": "The methods agree on the sign. In r²SCAN, PBEsol and RPBE the migration barrier is higher along the boundary. They span 0.16 eV, or 7% of the largest.", "with_the_segregation_energy_counted": {"about": "That difference plus the segregation energy is the change in the activation energy of the flux that this defect carries, while it's dilute and in equilibrium with the perfect crystal. A strongly bound one soon fills its sites, and then gains less. Another defect may carry more.", "easiest_direction_less_the_perfect_crystal_eV": {"r²SCAN": -1.03, "PBEsol": -1.06, "RPBE": -0.96}, "agreement": "The methods agree on the sign. In r²SCAN, PBEsol and RPBE that flux has a lower activation energy along the boundary. They span 0.10 eV, or 9% of the largest."}, "log10_rates": {"about": "The common logarithm of (kT/h) exp(−E/kT), per second, with that migration barrier as E. The prefactor is assumed, and entropies and correlation are left out, so it may be off by a few powers of ten. It's for a defect that is already there.", "at_100_C": {"easiest direction": {"r²SCAN": -30.2, "PBEsol": -31.7, "RPBE": -28.6, "spread": 3.1}, "perfect crystal": {"r²SCAN": 1.4, "PBEsol": 1.3, "RPBE": 2.1, "spread": 0.8}}, "at_400_C": {"easiest direction": {"r²SCAN": -10.7, "PBEsol": -11.6, "RPBE": -9.8, "spread": 1.8}, "perfect crystal": {"r²SCAN": 6.8, "PBEsol": 6.7, "RPBE": 7.2, "spread": 0.5}}}}, "structures": {"of": "Sn in place of Si, with one Si vacancy, at the boundary, relaxed in r²SCAN", "cell_A": [[6.792, -5.9819, 0.0], [6.792, 5.9819, 0.0], [0.0, 0.0, 24.0344]], "boundary_at_z_A": 12.02, "symbols": "Mo Mo Mo Mo Mo Mo Si Si Si Si Si Si Si Si Si Si Si Si Si Si Si Si Si Si Mo Mo Mo Mo Mo Mo Mo Mo Mo Mo Mo Mo Mo Mo Mo Mo Mo Mo Mo Mo Mo Mo Mo Mo Mo Mo Mo Mo Mo Mo Mo Mo Mo Mo Mo Mo Mo Mo Mo Mo Mo Mo Si Si Si Si Si Si Si Si Si Si Si Si Si Si Si Si Si Si Si Si Si Si Si Si Si Si Si Si Si Si Si Si Si Si Si Si Si Si Si Si Si Si Si Si Si Si Si Si Si Si Si Si Si Si Si Si Si Si Si Si Si Si Si Si Si Si Si Si Si Si Si Si Si Si Si Si Sn", "lowest_form_A": [[0.06, 5.03, 0.49], [-0.24, 0.86, 22.92], [4.58, 5.03, 0.49], [4.29, 0.86, 22.92], [9.11, 5.03, 0.49], [8.82, 0.86, 22.92], [0.8, 2.63, 0.24], [2.66, 1.52, 0.98], [2.45, 4.25, 1.65], [2.05, 0.12, 22.04], [-0.24, 3.44, 22.35], [2.27, 4.42, 23.31], [5.33, 2.63, 0.24], [7.18, 1.52, 0.98], [6.98, 4.25, 1.65], [6.58, 0.12, 22.04], [4.29, 3.44, 22.35], [6.79, 4.42, 23.31], [9.86, 2.63, 0.24], [11.71, 1.52, 0.98], [11.51, 4.25, 1.65], [11.11, 0.12, 22.04], [8.82, 3.44, 22.35], [11.32, 4.42, 23.31], [0.23, 0.78, 2.06], [2.45, 2.51, 3.52], [0.19, 4.21, 5.0], [-2.09, 5.93, 6.47], [2.43, 1.65, 7.99], [0.14, 3.34, 9.42], [2.39, 5.12, 10.94], [2.24, 0.85, 12.51], [2.11, 5.24, 14.12], [-0.15, 3.45, 15.52], [2.09, 1.76, 17.0], [4.34, 0.05, 18.48], [-0.19, 4.33, 19.98], [2.08, 2.63, 21.43], [4.76, 0.78, 2.06], [6.98, 2.51, 3.52], [4.72, 4.21, 5.0], [2.44, 5.93, 6.48], [6.96, 1.65, 7.97], [4.68, 3.36, 9.43], [7.0, 5.12, 10.92], [6.75, 1.0, 12.49], [6.59, 5.18, 14.07], [4.36, 3.45, 15.54], [6.61, 1.76, 17.01], [8.87, 0.05, 18.5], [4.34, 4.33, 19.98], [6.6, 2.63, 21.43], [9.29, 0.78, 2.06], [11.51, 2.51, 3.52], [9.24, 4.21, 4.99], [6.97, 5.93, 6.48], [11.49, 1.64, 7.97], [9.22, 3.34, 9.4], [11.5, 5.13, 10.89], [11.25, 0.91, 12.51], [11.14, 5.16, 14.06], [8.89, 3.46, 15.53], [11.15, 1.76, 17.01], [13.4, 0.05, 18.49], [8.87, 4.34, 19.98], [11.13, 2.63, 21.43], [0.16, 3.35, 2.56], [0.2, 5.93, 3.01], [2.45, 5.08, 4.06], [0.18, 1.65, 4.5], [2.44, 0.79, 5.53], [2.44, 3.36, 5.99], [0.17, 2.51, 7.01], [0.17, 5.08, 7.48], [2.42, 4.22, 8.52], [0.17, 0.79, 8.93], [0.15, 5.89, 9.98], [0.08, 1.6, 11.32], [2.36, 2.6, 10.53], [-0.09, 1.69, 13.63], [2.12, 2.65, 14.47], [2.12, 0.02, 15.01], [-0.16, 0.89, 16.05], [2.1, 4.32, 16.48], [-0.17, 5.18, 17.5], [-0.17, 2.62, 17.97], [2.08, 3.46, 19.01], [2.08, 0.9, 19.48], [-0.19, 1.74, 20.48], [2.06, 5.2, 20.92], [4.69, 3.35, 2.56], [4.73, 5.93, 3.02], [6.98, 5.08, 4.06], [4.71, 1.65, 4.5], [6.97, 0.79, 5.51], [6.97, 3.36, 5.98], [4.7, 2.52, 7.02], [4.69, 5.08, 7.49], [6.95, 4.23, 8.49], [4.68, 0.8, 8.92], [4.66, 5.86, 10.05], [7.0, 2.55, 10.35], [4.48, 1.58, 11.29], [5.98, 3.36, 12.31], [4.05, 4.4, 12.93], [4.37, 1.68, 13.66], [6.65, 2.61, 14.58], [6.61, 0.01, 15.0], [4.36, 0.88, 16.05], [6.62, 4.32, 16.5], [4.35, 5.19, 17.51], [4.34, 2.62, 17.98], [6.6, 3.46, 19.01], [6.6, 0.89, 19.48], [4.33, 1.74, 20.48], [6.59, 5.2, 20.92], [9.22, 3.35, 2.56], [9.26, 5.94, 3.02], [11.51, 5.08, 4.06], [9.24, 1.65, 4.5], [11.5, 0.78, 5.52], [11.5, 3.36, 5.98], [9.23, 2.51, 7.01], [9.22, 5.09, 7.48], [11.48, 4.24, 8.48], [9.23, 0.77, 8.93], [9.22, 5.88, 10.01], [11.52, 2.49, 10.34], [9.04, 1.58, 11.3], [10.56, 3.32, 12.3], [8.69, 4.45, 12.96], [8.9, 1.72, 13.68], [11.22, 2.61, 14.56], [11.15, 0.03, 15.01], [8.89, 0.89, 16.07], [11.16, 4.32, 16.49], [8.88, 5.19, 17.51], [8.88, 2.62, 17.98], [11.13, 3.46, 19.01], [11.13, 0.89, 19.48], [8.86, 1.74, 20.48], [11.12, 5.2, 20.92], [0.06, 4.24, 12.5]], "top_of_the_easiest_route_A": [[0.06, 5.03, 0.49], [-0.24, 0.86, 22.92], [4.58, 5.03, 0.49], [4.29, 0.86, 22.92], [9.11, 5.03, 0.49], [8.82, 0.86, 22.92], [0.8, 2.63, 0.24], [2.66, 1.52, 0.98], [2.45, 4.25, 1.65], [2.05, 0.12, 22.04], [-0.24, 3.44, 22.35], [2.27, 4.42, 23.31], [5.33, 2.63, 0.24], [7.18, 1.52, 0.98], [6.98, 4.25, 1.65], [6.58, 0.12, 22.04], [4.29, 3.44, 22.35], [6.79, 4.42, 23.31], [9.86, 2.63, 0.24], [11.71, 1.52, 0.98], [11.51, 4.25, 1.65], [11.11, 0.12, 22.04], [8.82, 3.44, 22.35], [11.32, 4.42, 23.31], [0.26, 0.78, 2.06], [2.49, 2.5, 3.5], [0.25, 4.2, 4.99], [-2.01, 5.9, 6.46], [2.53, 1.61, 7.92], [0.26, 3.32, 9.43], [2.58, 5.1, 10.88], [2.41, 0.84, 12.28], [1.97, 5.25, 14.06], [-0.32, 3.6, 15.64], [2.01, 1.75, 17.05], [4.29, 0.07, 18.5], [-0.22, 4.35, 20.0], [2.06, 2.64, 21.44], [4.79, 0.78, 2.06], [7.02, 2.5, 3.51], [4.78, 4.2, 4.98], [2.52, 5.91, 6.46], [7.05, 1.62, 7.95], [4.8, 3.34, 9.39], [7.11, 5.06, 10.87], [6.75, 0.96, 12.5], [6.49, 5.16, 14.04], [4.35, 3.5, 15.56], [6.56, 1.79, 17.02], [8.83, 0.06, 18.5], [4.3, 4.34, 19.99], [6.58, 2.64, 21.44], [9.32, 0.78, 2.06], [11.55, 2.5, 3.51], [9.3, 4.19, 4.98], [7.05, 5.91, 6.46], [11.59, 1.63, 7.95], [9.31, 3.32, 9.39], [11.64, 5.08, 10.91], [11.28, 0.89, 12.47], [11.04, 5.2, 14.03], [8.84, 3.47, 15.53], [11.07, 1.78, 17.03], [13.34, 0.05, 18.51], [8.83, 4.34, 19.99], [11.11, 2.64, 21.44], [0.19, 3.34, 2.56], [0.24, 5.92, 3.0], [2.5, 5.07, 4.05], [0.23, 1.64, 4.48], [2.51, 0.76, 5.48], [2.52, 3.34, 5.96], [0.26, 2.49, 6.99], [0.26, 5.06, 7.47], [2.54, 4.21, 8.46], [0.27, 0.77, 8.93], [0.27, 5.85, 10.03], [2.63, 2.44, 10.25], [-0.04, 1.44, 11.39], [1.35, 3.32, 11.94], [-0.34, 4.5, 13.07], [-0.31, 0.86, 16.16], [2.1, -0.04, 15.08], [2.04, 4.28, 16.42], [-0.22, 5.22, 17.54], [-0.23, 2.65, 18.01], [2.03, 3.48, 19.0], [2.03, 0.92, 19.47], [-0.22, 1.75, 20.49], [2.04, 5.2, 20.93], [4.72, 3.34, 2.55], [4.77, 5.92, 3.0], [7.03, 5.07, 4.05], [4.76, 1.64, 4.48], [7.04, 0.77, 5.5], [7.04, 3.34, 5.96], [4.79, 2.5, 6.99], [4.79, 5.07, 7.46], [7.06, 4.21, 8.45], [4.81, 0.76, 8.9], [4.8, 5.84, 10.01], [7.08, 2.51, 10.33], [4.62, 1.54, 11.29], [5.98, 3.37, 12.23], [4.06, 4.39, 13.07], [4.23, 1.8, 13.67], [6.6, 2.64, 14.55], [6.53, 0.09, 15.06], [4.26, 0.96, 16.05], [6.54, 4.32, 16.5], [4.27, 5.19, 17.51], [4.28, 2.63, 17.99], [6.56, 3.47, 19.02], [6.56, 0.91, 19.49], [4.3, 1.75, 20.49], [6.56, 5.2, 20.94], [9.24, 3.34, 2.55], [9.3, 5.92, 3.0], [11.56, 5.07, 4.05], [9.29, 1.64, 4.49], [11.57, 0.77, 5.5], [11.57, 3.34, 5.97], [9.31, 2.49, 6.99], [9.32, 5.06, 7.45], [11.59, 4.2, 8.47], [9.33, 0.76, 8.91], [9.34, 5.82, 9.95], [11.62, 2.5, 10.34], [9.09, 1.54, 11.31], [10.57, 3.32, 12.27], [8.67, 4.44, 12.99], [8.87, 1.69, 13.7], [11.18, 2.62, 14.58], [11.09, 0.06, 14.99], [8.83, 0.87, 16.07], [11.07, 4.36, 16.53], [8.82, 5.19, 17.54], [8.82, 2.63, 18.0], [11.09, 3.48, 19.03], [11.09, 0.9, 19.5], [8.84, 1.75, 20.49], [11.1, 5.21, 20.93], [0.67, 1.91, 14.01]]}, "run_times": ["search for forms and paths on the learned potential PET-MAD (143 atoms): 4,457 s on 16 vCPUs (AMD EPYC).", "r²SCAN relaxations of forms, paths and saddles in the DFT code, 8 runs (143 atoms): 20 to 128 s each on one H100.", "force constants on the learned potential PET-MAD, from which DFT's optimiser starts, 6 runs (143 atoms): 47 to 292 s each on 8 vCPUs (AMD EPYC, Intel Xeon).", "search for forms and paths on the learned potential PET-MAD, 8 runs (80 to 143 atoms): 3 to 697 s each on 8 vCPUs (AMD EPYC, Intel Xeon).", "r²SCAN single point, with a search for lower electronic states, in the DFT code, 14 runs (143 to 432 atoms): 26 to 69 s each on one H100.", "PBEsol stresses of the perfect crystal, for its lattice, in the DFT code (3 atoms): 20 s on 16 vCPUs (AMD EPYC).", "PBEsol single point, with a search for lower electronic states, in the DFT code, 6 runs (143 to 432 atoms): 16 to 35 s each on one H100.", "RPBE stresses of the perfect crystal, for its lattice, in the DFT code (3 atoms): 19 s on 16 vCPUs (AMD EPYC).", "RPBE single point, with a search for lower electronic states, in the DFT code, 6 runs (143 to 432 atoms): 16 to 32 s each on one H100.", "r²SCAN single point, with a search for lower electronic states, in the DFT code (144 atoms): 28 s on one H200.", "PBEsol single point, with a search for lower electronic states, in the DFT code (144 atoms): 20 s on one H200.", "RPBE single point, with a search for lower electronic states, in the DFT code (144 atoms): 15 s on one H200.", "r²SCAN relaxations of forms, paths and saddles in the DFT code, 4 runs (80 atoms): 154 to 326 s each on 8 vCPUs (AMD EPYC 9755).", "r²SCAN single point, with a search for lower electronic states, in the DFT code, 6 runs (80 to 81 atoms): 231 to 496 s each on 8 vCPUs (AMD EPYC, AMD EPYC 9755).", "PBEsol single point, with a search for lower electronic states, in the DFT code, 4 runs (80 to 81 atoms): 78 to 152 s each on 8 vCPUs (AMD EPYC, AMD EPYC 9755).", "RPBE single point, with a search for lower electronic states, in the DFT code, 4 runs (80 to 81 atoms): 99 to 140 s each on 8 vCPUs (AMD EPYC, AMD EPYC 9755).", "r²SCAN relaxation (80 atoms): 72 s on 8 vCPUs (AMD EPYC 9755).", "rev-vdW-DF2 stresses of the perfect crystal, for its lattice, in the DFT code (3 atoms): 36 s on 16 vCPUs (Intel Xeon).", "rev-vdW-DF2 single point, with a search for lower electronic states, in the DFT code, 2 runs (80 to 81 atoms): 112 to 163 s each on 8 vCPUs (AMD EPYC, AMD EPYC 9755).", "r²SCAN relaxation (431 atoms): 16 s on one H100.", "rev-vdW-DF2 single point, with a search for lower electronic states, in the DFT code, 2 runs (431 to 432 atoms): 21 to 34 s each on one H100."]}